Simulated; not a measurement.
{"property": "energy of a planar fault", "host": "AlN", "host_structure": "wurtzite", "fault": "prismatic stacking fault on (1 1 -2 0), with a shift of 1/2[1 -1 0 1]", "series": ["The prismatic stacking fault on (1 1 -2 0), with a shift of 1/2[1 -1 0 1] in wurtzite crystals", "Planar faults in wurtzite AlN"], "definition": "The energy is the excess over the perfect crystal, for each unit of the fault's area.", "method": "r²SCAN, with plane waves and PAW, in a periodic cell of 76 atoms with no vacuum, and one fault in its 30 Å. The learned potential PET-MAD relaxed 4 shaken starts, and 4 in cells doubled in the plane. r²SCAN relaxed the ideal structure, the potential's lowest and a shake of the best, with the atoms and the cell's third vector free. No atom was added or removed. The plane waves faded out smoothly about a cutoff of 510 eV, with Gaussian smearing of 0.01 eV, and energies are taken to zero width. It was relaxed on 6×5×1 k-points, and its energy is on 9×9×1 (generalised). The DFT code's search for lower electronic states ran on each final structure, and included magnetic ones. HSE06, PBEsol and LDA repeated it as single points on r²SCAN's structures, at 480, 480 and 480 eV. The structures were scaled by 1.002 for PBEsol and 0.994 for LDA, which brings the pure host to that functional's own volume. HSE06 took the coarser mesh, and its energies add r²SCAN's change from that to the finer one. TASK gave band edges alone. There is no spin–orbit coupling, and no vibration or temperature. Neighbours are listed out to 2.30 Å, or to 1.22 times the nearest one's distance if that is more.", "known_errors": "Boundaries of this sort haven't been checked against measurements. Cells half as long again moved 14 faults' energies by 1.2 mJ/m² (0.5%) on average, and at most by 9 (2.5%). A search with about three times the starts changed none of 19 boundaries drawn at random.", "fault_energy_mJ_per_m2": {"r2SCAN": 1136, "HSE06": 1100, "PBEsol": 1066, "LDA": 1121}, "agreement": "The methods agree on the sign. They span 70, or 6% of their mean size.", "band_edges": {"about": "These are one-electron levels of the repeated cell, with no exciton. Each shift is from the perfect crystal's edge, aligned by the atoms' potentials midway between faults, and a narrowing over the gap means that the bands overlap. r²SCAN looked for the edges at the crystal's valleys and along lines of the plane's zone, and the other functionals took its best k-points, which are in the cell's first two reciprocal vectors. A share is a level's within 4 Å of a fault's middle, where 32% of the atoms lie. A level that the fault binds weakly or repels depends on the faults' spacing. A shift away from the gap comes from the repetition, and a lone fault has none. Against 12 measured falls of an exciton's energy at stacking faults, HSE06's narrowing had a median error of 23% (0.03 eV). It was within 15% for six of seven faults in 4H-SiC and 78% too large for the (4,1) fault, and 31 to 52% too small in GaN, ZnO and GaAs. Other boundaries' levels weren't checked. Cells half as long again moved five narrowings by 0.02 eV (14%) on average, and more than doubled 3C-SiC's, which is polar.", "HSE06": {"perfect_gap_eV": 5.596, "narrowing_eV": 0.207, "last_filled_level": {"shift_eV": -0.002, "share_near_a_fault": 0.26, "k_in_the_plane": [0.0, 0.0]}, "first_empty_level": {"shift_eV": -0.209, "share_near_a_fault": 0.66, "k_in_the_plane": [0.0, 0.0]}}, "r2SCAN": {"perfect_gap_eV": 4.906, "narrowing_eV": 0.22, "last_filled_level": {"shift_eV": -0.001, "share_near_a_fault": 0.25, "k_in_the_plane": [0.0, 0.0]}, "first_empty_level": {"shift_eV": -0.222, "share_near_a_fault": 0.68, "k_in_the_plane": [0.0, 0.0]}}, "TASK": {"perfect_gap_eV": 5.904, "narrowing_eV": 0.193, "last_filled_level": {"shift_eV": -0.002, "share_near_a_fault": 0.23, "k_in_the_plane": [0.0, 0.0]}, "first_empty_level": {"shift_eV": -0.195, "share_near_a_fault": 0.66, "k_in_the_plane": [0.0, 0.0]}}, "agreement_on_the_narrowing": "The methods agree on the sign. They span 0.027, or 13% of their mean size."}, "at_the_fault_r2SCAN": {"energy_for_each_cell_of_the_plane_meV": 1900.6, "area_of_that_cell_ang2": 26.8, "on_the_coarser_mesh_mJ_per_m2": 1136, "expansion_along_the_normal_ang": 0.19, "nearest_inequivalent_atoms": [{"element": "Al", "height_ang": -3.98, "neighbours_ang": "3 N at 1.889, 1 N at 1.899", "bader_charge_e": 2.5}, {"element": "N", "height_ang": -3.98, "neighbours_ang": "2 Al at 1.886, 2 Al at 1.898", "bader_charge_e": -2.5}, {"element": "N", "height_ang": -2.43, "neighbours_ang": "1 Al at 1.863, 1 Al at 1.879, 2 Al at 1.892", "bader_charge_e": -2.51}, {"element": "Al", "height_ang": -2.42, "neighbours_ang": "1 N at 1.845, 1 N at 1.879, 2 N at 1.895", "bader_charge_e": 2.5}, {"element": "Al", "height_ang": -0.9, "neighbours_ang": "1 N at 1.863, 2 N at 1.898, 1 N at 1.947", "bader_charge_e": 2.49}, {"element": "N", "height_ang": -0.9, "neighbours_ang": "1 Al at 1.845, 2 Al at 1.898, 1 Al at 1.947", "bader_charge_e": -2.49}]}, "starts_on_the_coarser_mesh_r2SCAN": [{"start": "the ideal structure", "atoms": 76, "energy_mJ_per_m2": 1136, "sideways_move_from_the_ideal_ang": 0.0, "ended": "as the one given"}, {"start": "the potential's lowest", "atoms": 76, "energy_mJ_per_m2": 1136, "sideways_move_from_the_ideal_ang": 0.0}, {"start": "a shake of the best", "atoms": 76, "energy_mJ_per_m2": 1136, "sideways_move_from_the_ideal_ang": 0.0}], "perfect_crystal_r2SCAN": {"space_group": "P6_3mc (186)", "unstrained_cell_to_which_the_indices_refer": {"a_ang": 3.107, "b_ang": 3.107, "c_ang": 4.979, "alpha": 90.0, "beta": 90.0, "gamma": 120.0}, "bulk_modulus_at_fixed_shape_and_sites_GPa": 211, "unstrained_gap_eV": 4.91, "atoms": [{"element": "Al", "neighbours_ang": "3 N at 1.888, 1 N at 1.900", "bader_charge_e": 2.5}, {"element": "N", "neighbours_ang": "3 Al at 1.888, 1 Al at 1.900", "bader_charge_e": -2.5}]}, "structure_r2SCAN": {"space_group": "Aem2 (39)", "cell_ang": [[4.979, 0.0, 0.0], [0.0, 5.382, 0.0], [-2.489, 0.0, 29.708]], "atoms_ang": ["Al 0.010 0.897 0.719", "Al 2.500 4.485 0.719", "N 3.089 0.897 0.719", "N 0.600 4.485 0.719", "Al 0.010 3.588 2.273", "Al 2.499 1.794 2.273", "N 3.089 3.588 2.273", "N 0.599 1.794 2.273", "Al 0.010 0.897 3.827", "Al 2.500 4.485 3.827", "N 3.089 0.897 3.826", "N 0.600 4.485 3.826", "Al 0.010 3.588 5.380", "Al 2.499 1.794 5.380", "N 3.089 3.588 5.380", "N 0.599 1.794 5.380", "Al 0.010 0.896 6.934", "Al 2.499 4.485 6.934", "N 3.089 0.898 6.933", "N 0.599 4.484 6.933", "Al 0.010 3.585 8.487", "Al 2.500 1.796 8.487", "N 3.089 3.591 8.488", "N 0.599 1.791 8.488", "Al 0.009 0.887 10.038", "Al 2.499 4.494 10.038", "N 3.089 0.905 10.041", "N 0.600 4.477 10.041", "Al 0.011 3.566 11.597", "Al 2.500 1.815 11.597", "N 3.098 3.597 11.591", "N 0.608 1.785 11.591", "Al 0.018 0.894 13.117", "Al 2.507 4.487 13.117", "N 3.100 0.960 13.118", "N 0.611 4.421 13.118", "Al 2.507 0.894 14.921", "Al 0.018 4.487 14.921", "N 0.611 0.960 14.921", "N 3.100 4.421 14.921", "Al 2.500 3.566 16.442", "Al 0.011 1.815 16.442", "N 0.608 3.597 16.448", "N 3.098 1.785 16.448", "Al 2.499 0.887 18.000", "Al 0.009 4.494 18.000", "N 0.600 0.905 17.998", "N 3.089 4.477 17.998", "Al 2.500 3.585 19.552", "Al 0.010 1.796 19.552", "N 0.599 3.591 19.550", "N 3.089 1.791 19.550", "Al 2.499 0.896 21.105", "Al 0.010 4.485 21.105", "N 0.599 0.898 21.106", "N 3.089 4.484 21.106", "Al 2.499 3.588 22.659", "Al 0.010 1.794 22.659", "N 0.599 3.588 22.659", "N -1.890 1.794 22.659", "Al 2.500 0.897 24.212", "Al 0.010 4.485 24.212", "N 0.600 0.897 24.213", "N -1.890 4.485 24.213", "Al 2.499 3.588 25.766", "Al 0.010 1.794 25.766", "N 0.599 3.588 25.766", "N -1.890 1.794 25.766", "Al 2.500 0.897 27.320", "Al 0.010 4.485 27.320", "N 0.600 0.897 27.320", "N -1.890 4.485 27.320", "Al 2.500 3.588 28.873", "Al 0.010 1.794 28.873", "N 0.599 3.588 28.873", "N -1.890 1.794 28.873"]}, "run_times": ["r²SCAN relaxation of the perfect crystal, in the DFT code (4 atoms): 10 s on 8 vCPUs (AMD EPYC).", "a search of a boundary's structures on the learned potential PET-MAD (76 atoms): 67 s on 16 vCPUs (AMD EPYC).", "r²SCAN relaxation of a fault, with single points of it and of the perfect crystal, in the DFT code (76 atoms): 1,777 s on 16 vCPUs (Intel Xeon).", "HSE06 single points on r²SCAN's structures, in the DFT code (76 atoms): 419 s on 32 vCPUs (AMD EPYC).", "PBEsol search for the perfect crystal's volume, in the DFT code (4 atoms): 4 s on 8 vCPUs (AMD EPYC).", "PBEsol single points on r²SCAN's structures, in the DFT code, 2 runs (76 atoms): 88 to 118 s each on 16 vCPUs (Intel Xeon).", "LDA search for the perfect crystal's volume, in the DFT code (4 atoms): 4 s on 8 vCPUs (AMD EPYC).", "LDA single points on r²SCAN's structures, in the DFT code, 2 runs (76 atoms): 74 to 81 s each on 16 vCPUs (Intel Xeon).", "TASK single points on r²SCAN's structures, in the DFT code, 2 runs (76 atoms): 148 to 159 s each on 16 vCPUs (AMD EPYC, Intel Xeon 6975P-C)."]}